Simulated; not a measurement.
{"formula": "CuBSe2", "space_group": "I-42d", "property": "phonon spectrum", "method": {"name": "harmonic phonons by finite displacements in r²SCAN", "program": "The DFT code for the forces and phonopy 4.13 for the interpolation, with our own scripts for the force constants and sums", "known_error": "In our tests of r²SCAN on insulators without moments, the highest optical frequency at Γ, without any longitudinal shift, was typically 1.3% from the measured one (91 crystals) and the entropy at 298 K 1.2% (62), with nine in ten within about 6 and 4%, but one soft polar mode was 30% too low."}, "notes": ["The force constants are from frozen waves at 4 distinct wavevectors, on a superlattice that is at least 10 Å across.", "The LO–TO splitting is from Born charges and ε∞ found by perturbation theory with r²SCAN.", "The optical frequencies at Γ are without the shift of the longitudinal modes.", "The sums over the modes are given whether or not the crystal survives to each temperature, and leave out anharmonicity and thermal expansion.", "An instability between the calculated wavevectors could be missed, as could a weak one to a uniform strain.", "The Debye temperature is that of a Debye spectrum with the same mean frequency, and can lie far from the usual one, which rests on the sound waves.", "The dispersion's lines are in the reciprocal axes of the conventional cell, and run from Γ up to the wave that doubles the primitive cell. A point with * is interpolated, which is least sure for the lowest branches, and can make a real mode imaginary. At ζ = 0 the longitudinal modes have their shift for that direction.", "Wavevectors q are in the reciprocal axes of the conventional cell.", "The remaining notes are on the crystal's structure and ground state.", "r²SCAN puts Cu's and Ag's filled d levels too high, so such a compound's gap is typically 0.6 to 1.1 eV too narrow, and can close."], "structure": {"cell": {"a": 5.287, "c": 9.67}, "sites": [["Cu", "4a", 0, 0, 0], ["B", "4b", 0, 0, 0.5], ["Se", "8d", 0.2963, 0.25, 0.125]], "relaxed_in": "r²SCAN", "starting_structure": "a calculated one from the Materials Project"}, "values": {"has_imaginary_modes": false, "highest_frequency_cm-1": 626, "optical_frequencies_at_gamma_cm-1": [78, 78, 116, 133, 161, 161, 214, 214, 214, 217, 217, 219, 231, 242, 245, 480, 510, 510, 570, 579, 579], "highest_longitudinal_frequency_at_gamma_cm-1": 595, "frequencies_at_zone_boundary_cm-1": {"q = (1/2, 0, 1/2)": [68, 79, 94, 96, 112, 122, 142, 157, 169, 170, 186, 188, 200, 223, 236, 238, 245, 247, 494, 501, 538, 554, 570, 610], "q = (1/2, 1/2, 0)": [75, 75, 84, 84, 91, 91, 145, 145, 181, 181, 208, 208, 210, 210, 226, 226, 251, 251, 517, 517, 563, 563, 578, 578], "q = (0, 0, 1)": [76, 76, 89, 89, 103, 103, 150, 150, 177, 177, 200, 200, 213, 213, 213, 213, 248, 248, 492, 492, 540, 540, 626, 626]}, "dispersion_cm-1": {"(ζ, 0, 0)": {"ζ = 0": [0, 0, 0, 78, 78, 116, 133, 161, 163, 214, 214, 214, 217, 218, 219, 231, 242, 245, 480, 510, 514, 570, 579, 595], "ζ = 1/4*": [47, 54, 76, 80, 87, 119, 135, 151, 160, 189, 203, 204, 214, 227, 232, 235, 245, 245, 482, 508, 528, 560, 574, 599], "ζ = 1/2*": [77, 81, 86, 98, 115, 122, 142, 150, 157, 175, 188, 193, 208, 222, 234, 234, 242, 251, 494, 503, 537, 553, 571, 610], "ζ = 3/4*": [78, 85, 87, 100, 103, 107, 146, 153, 179, 180, 190, 197, 201, 211, 225, 225, 245, 251, 495, 508, 529, 536, 610, 622], "ζ = 1": [76, 76, 89, 89, 103, 103, 150, 150, 177, 177, 200, 200, 213, 213, 213, 213, 248, 248, 492, 492, 540, 540, 626, 626]}, "(ζ, ζ, 0)": {"ζ = 0": [0, 0, 0, 78, 78, 116, 133, 161, 163, 214, 214, 214, 217, 218, 219, 231, 242, 245, 480, 510, 514, 570, 579, 595], "ζ = 1/8*": [32, 35, 59, 79, 82, 117, 134, 155, 161, 196, 208, 213, 215, 224, 226, 236, 243, 246, 481, 512, 519, 565, 581, 593], "ζ = 1/4*": [58, 62, 80, 85, 109, 117, 135, 138, 160, 182, 200, 209, 212, 221, 229, 241, 245, 249, 489, 515, 534, 557, 584, 587], "ζ = 3/8*": [75, 75, 80, 82, 100, 105, 135, 154, 160, 185, 205, 206, 209, 210, 225, 240, 247, 251, 505, 519, 554, 558, 579, 584], "ζ = 1/2": [75, 75, 84, 84, 91, 91, 145, 145, 181, 181, 208, 208, 210, 210, 226, 226, 251, 251, 517, 517, 563, 563, 578, 578]}, "(0, 0, ζ)": {"ζ = 0": [0, 0, 0, 78, 78, 116, 133, 161, 161, 214, 214, 214, 217, 217, 219, 232, 242, 245, 509, 510, 510, 570, 579, 579], "ζ = 1/4*": [26, 26, 43, 79, 79, 114, 133, 159, 159, 212, 212, 213, 216, 216, 218, 234, 236, 248, 506, 506, 511, 568, 588, 588], "ζ = 1/2*": [51, 51, 79, 83, 83, 111, 135, 156, 156, 208, 208, 212, 215, 215, 217, 222, 238, 251, 498, 498, 518, 562, 606, 606], "ζ = 3/4*": [69, 69, 87, 87, 98, 106, 151, 152, 152, 202, 202, 202, 212, 214, 214, 215, 244, 251, 493, 493, 528, 552, 621, 621], "ζ = 1": [76, 76, 89, 89, 103, 103, 150, 150, 177, 177, 200, 200, 213, 213, 213, 213, 248, 248, 492, 492, 540, 540, 626, 626]}}, "density_of_states": {"bin_width_cm-1": 40, "percent_of_modes": [0, 9, 16, 10, 12, 20, 8, 0, 0, 0, 0, 0, 9, 7, 6, 3]}, "mean_frequency_cm-1": 259, "mean_frequency_by_element_cm-1": {"Cu": 136, "B": 523, "Se": 189}, "debye_temperature_of_the_mean_frequency_K": 498, "widest_gap_cm-1": 226, "branch_groups": [{"branches": 6, "range_cm-1": [0, 124], "kinetic_energy_percent": {"Cu": 56, "Se": 42}}, {"branches": 12, "range_cm-1": [131, 254], "kinetic_energy_percent": {"Se": 76, "Cu": 22}}, {"branches": 6, "range_cm-1": [480, 626], "kinetic_energy_percent": {"B": 94}}], "zero_point_energy_meV_per_atom": 48.3, "vibrational_free_energy_meV_per_atom": {"50 K": 48, "100 K": 45, "200 K": 31, "298 K": 7, "600 K": -105, "1000 K": -311}, "vibrational_entropy_J_per_K_mol_atoms": {"50 K": 2.5, "100 K": 8.4, "200 K": 19.1, "298 K": 27.1, "600 K": 43.0, "1000 K": 55.4}, "isochoric_heat_capacity_J_per_K_mol_atoms": {"50 K": 5.3, "100 K": 12.1, "200 K": 18.5, "298 K": 21.2, "600 K": 23.8, "1000 K": 24.5}, "isochoric_specific_heat_at_298_K_J_per_g_K": 0.366, "mean_on_site_force_constant_N_per_m": {"Cu": 81, "B": 181, "Se": 201}, "rms_displacement_along_one_axis_at_298_K_Å": {"Cu": 0.103, "B": 0.082, "Se": 0.074}, "rms_displacement_along_one_axis_at_0_K_Å": {"Cu": 0.048, "B": 0.059, "Se": 0.037}, "rms_displacement_by_axis_at_298_K_Å": {"Cu": {"c": 0.106, "perpendicular to c": 0.102}, "B": {"c": 0.081, "perpendicular to c": 0.082}, "Se": {"c": 0.077, "perpendicular to c": 0.073}}}, "ground_state": {"method": "r²SCAN", "program": "dft", "energy_above_hull_meV_per_atom": 42, "magnetic_order": "none"}, "notes_on_the_results": {"notes": ["The zone's boundary is listed only where a wave doubles the cell. The softest mode there has 57% of its kinetic energy on Se and 40% on Cu."]}, "run_times": {"this_property": ["r²SCAN single point, 9 runs (8 atoms, 6×6×6 k-mesh): 22 to 47 s each on 4 vCPUs (AMD EPYC), summing to 4.4 min.", "r²SCAN single point, 23 runs (16 atoms, 108 k-points): 16 to 31 s each on 16 vCPUs (AMD EPYC), summing to 8.9 min.", "r²SCAN DFPT permittivity and Born charges with their ground state (8 atoms, 5×5×5 k-mesh, further k-points of its own for the field's response): 31 s on 4 vCPUs (AMD EPYC).", "phonopy, phonon spectrum and thermal properties from given force constants (8 atoms): 3 s on 4 vCPUs (AMD EPYC).", "phonopy, phonon density of states from given force constants (8 atoms): 2 s on 4 vCPUs (AMD EPYC).", "phonopy, phonon dispersion from given force constants (8 atoms): 1 s on 4 vCPUs (Intel Xeon).", "Together these used 2.7 vCPU-hours."]}}